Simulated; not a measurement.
{"formula": "MgMnO3", "space_group": "R-3", "property": "lattice thermal conductivity", "of": {"temperature_K": 300}, "method": {"name": "the phonons' Boltzmann equation with three-phonon, four-phonon and isotope scattering but none by spins, and wave-like tunnelling between branches, on forces from r²SCAN+U", "program": "The DFT code, phono3py 4.13 and FourPhonon 1.3, with our own scripts for the force constants", "known_error": "In our test of r²SCAN near 300 K on 44 crystals that are bonded in three dimensions, it lay typically 13% above single crystals' measured values and 50% above polycrystals', and one in ten was off by a factor of 2. None of those was a metal or a magnet, or held hydrogen."}, "notes": ["The conductivity is a mean over directions, for the perfect lattice as it is at 0 K, whether or not that survives to this temperature.", "The force constants were fitted to the forces in 142 randomly displaced supercells, with Born charges found by perturbation theory with PBEsol+U, on the crystal as relaxed in that, with a U of 3.9 eV on Mn.", "The forces are those of the ferromagnetic state that was calculated, at 0 K. Heat that the spins carry is left out, and so is their scattering of phonons. That scattering would lower the lattice's part, above all where the spins are disordered. In our test at 300 K, MnF₂, MnO and MnTe, and NiO and Fe₂O₃ with a U, came out at 0.7 to 1.4 times their measured conductivities, but Cr₂O₃ at 3.4 times.", "The strongest bonds set the cubic forces' share, which says little of a loosely held atom.", "The carriers' medians are weighted by the heat that each mode carries, and that of the free path needn't be the product of the other two. These medians follow whichever modes still carry the heat, so more scattering can raise them.", "Branches are counted from the lowest at each wavevector.", "The phonons' mesh has 1,089 wavevectors, and a listed mode's share of the heat is that of all its equivalent wavevectors together. The modes nearest Γ also stand for the longer waves that the mesh misses, so their shares, and those of the lowest frequencies, depend on the mesh.", "Tunnelling between branches is in the conductivity, and is left out of the shares of the heat and of the medians.", "The grains' walls are taken to scatter every phonon. The values by axis within one grain include tunnelling.", "The crystal is taken as perfectly ordered, and any mixing of its elements on one kind of site, as in a solid solution, would usually lower the conductivity, and greatly if their masses differ widely.", "The heat capacity and the diffusivity too are the vibrations' alone.", "Wavevectors q are in the reciprocal axes of the conventional cell.", "The remaining notes are on the crystal's structure and ground state.", "In our tests on oxides, the gap in r²SCAN with a U missed measured ones by 0.5 eV on average, and was about as often too wide as too narrow.", "r²SCAN+U can choose the wrong magnetic order, or give one to a crystal that really has none."], "caution": "The crystal's structure or ground state is in some doubt; see the notes after the results.", "structure": {"cell": {"a": 4.943, "c": 13.712}, "sites": [["Mg", "6c", 0, 0, 0.1407], ["Mn", "6c", 0, 0, 0.342], ["O", "18f", 0.0182, 0.3753, 0.9222]], "relaxed_in": "r²SCAN+U (U = 1.7 eV on Mn)", "starting_structure": "a calculated one from the Materials Project"}, "values": {"conductivity_W_per_m_K": 22, "conductivity_by_axis_W_per_m_K": {"a": 24, "b": 24, "c": 18}, "isotopically_pure_conductivity_W_per_m_K": 23, "conductivity_in_100_nm_grains_W_per_m_K": 12, "conductivity_by_axis_within_one_100_nm_grain_W_per_m_K": {"a": 14, "b": 14, "c": 9.6}, "frequency_below_which_heat_is_carried_in_100_nm_grains_cm-1": {"50%": 152, "90%": 328}, "percent_of_heat_by_the_lowest_three_branches_in_100_nm_grains": 72, "lattice_thermal_diffusivity_mm2_per_s": 7.4, "isochoric_heat_capacity_MJ_per_m3_K": 3.02, "heat_carriers": {"median_free_path_nm": 59, "median_speed_km_per_s": 4.6, "median_lifetime_ps": 12, "percent_of_heat_capacity_that_carries_half_the_heat": 0.96}, "frequency_below_which_heat_is_carried_cm-1": {"50%": 107, "90%": 277}, "percent_of_heat_by_frequency_cm-1": {"0 to 50": 8, "50 to 100": 38, "100 to 150": 22, "150 to 200": 14, "200 to 250": 5, "250 to 300": 4, "300 to 350": 4, "over 350": 4}, "percent_of_heat_by_branch": {"1": 20, "2": 36, "3": 27, "4": 2, "5": 2, "6": 2, "7 to 30": 10}, "modes_that_carry_the_most_heat": [{"branch": 3, "at": "q = (1/11, 0, 0)", "equivalent_wavevectors": 6, "frequency_cm-1": 63, "speed_km_per_s": 8.8, "lifetime_ps": 60, "percent_of_heat": 8.1}, {"branch": 2, "at": "q = (1/11, 0, 1/3)", "equivalent_wavevectors": 6, "frequency_cm-1": 54, "speed_km_per_s": 4.9, "lifetime_ps": 110, "percent_of_heat": 4.6}, {"branch": 2, "at": "q = (1/11, 0, 0)", "equivalent_wavevectors": 6, "frequency_cm-1": 36, "speed_km_per_s": 5.0, "lifetime_ps": 100, "percent_of_heat": 4.5}, {"branch": 1, "at": "q = (0, 1/11, 1/3)", "equivalent_wavevectors": 6, "frequency_cm-1": 53, "speed_km_per_s": 4.9, "lifetime_ps": 110, "percent_of_heat": 4.5}, {"branch": 3, "at": "q = (0, 0, 1/3)", "equivalent_wavevectors": 2, "frequency_cm-1": 65, "speed_km_per_s": 7.9, "lifetime_ps": 56, "percent_of_heat": 2.7}, {"branch": 2, "at": "q = (1/11, 1/11, 0)", "equivalent_wavevectors": 6, "frequency_cm-1": 62, "speed_km_per_s": 4.9, "lifetime_ps": 58, "percent_of_heat": 2.0}, {"branch": 3, "at": "q = (1/11, 1/11, 0)", "equivalent_wavevectors": 6, "frequency_cm-1": 107, "speed_km_per_s": 8.4, "lifetime_ps": 17, "percent_of_heat": 1.7}, {"branch": 2, "at": "q = (0, 1/11, 1/3)", "equivalent_wavevectors": 6, "frequency_cm-1": 54, "speed_km_per_s": 4.9, "lifetime_ps": 40, "percent_of_heat": 1.6}], "heat_capacity_weighted_anharmonic_linewidth_percent_of_frequency": 0.78, "cubic_forces_at_classical_thermal_displacements_percent_of_harmonic": 13, "four_phonon_percent_of_heat_carrying_phonons_scattering": 4, "tunnelling_percent_of_conductivity": 1}, "ground_state": {"method": "r²SCAN+U", "program": "dft", "energy_above_hull_meV_per_atom": 0, "magnetic_order": "ferromagnetic"}, "notes_on_the_results": {"notes": ["The conductivity would be 4% higher without four-phonon scattering, and unchanged in the relaxation-time approximation.", "Our own correction for the longest sound waves, which phono3py's mesh samples poorly, gives 13% of the conductivity.", "By the fitted force constants, the lowest optical mode at Γ is 261 cm⁻¹, moving the atoms mostly along c, with 53% of its kinetic energy on Mn and 43% on Mg; and the lowest mode of the waves that double the cell, at q = (0, 0, 3/2), is 130 cm⁻¹, moving the atoms mostly perpendicular to c, with 60% of its kinetic energy on Mn and 35% on O. A mode can be low because its atoms are heavy, so these shares needn't show which atom is held most loosely.", "A separate calculation of its harmonic spectrum, by frozen waves, found no imaginary mode at its own wavevectors.", "The remaining notes are on the crystal's structure and ground state.", "Learned potentials relaxed some other structures of this formula and put them higher, and DFT didn't calculate them, so one may still be lower."]}, "run_times": {"this_property": ["Drawing of randomly displaced supercells: 1 s on 4 vCPUs (Intel Xeon).", "r²SCAN+U single point, 114 runs (spin-polarised): from 9 s (30 atoms, 18 k-points) to 26 s (50 atoms, 16 k-points) on 16 vCPUs, summing to 30 min.", "r²SCAN+U single point, 32 runs (spin-polarised): from 16 s (30 atoms, 9 k-points) to 31 s (30 atoms, 12 k-points) on 4 vCPUs (AMD EPYC), summing to 11 min.", "PBEsol+U single point, 2 runs (10 atoms, spin-polarised): 8 s (100 k-points) and 8 s (432 k-points) on 4 vCPUs (AMD EPYC).", "PBEsol+U relaxation (10 atoms, 100 k-points, spin-polarised, 5 steps): 8 s on 4 vCPUs (AMD EPYC).", "PBEsol+U single point with band energies (10 atoms, 432 k-points, bands at 142 k-points, spin-polarised): 10 s on 16 vCPUs (AMD EPYC).", "PBEsol+U single point with band energies, 2 runs (10 atoms, 432 k-points, spin-polarised): 14 s (bands at 67 k-points) and 23 s (bands at 19 k-points) on 4 vCPUs (AMD EPYC).", "PBEsol+U DFPT permittivity and Born charges with their ground state (10 atoms, 196 k-points, 256-point k-mesh for the field's response in a reduced basis, 840-point k-mesh for the sum of the electric susceptibility, spin-polarised): 2.6 min on 16 vCPUs (AMD EPYC).", "phono3py and FourPhonon, phonon Boltzmann transport with three-phonon scattering and randomly sampled four-phonon processes, after a fit of force constants to given forces (10 atoms, 1,089 three-phonon q-points): 4.5 min on 16 vCPUs (AMD EPYC).", "Together these used 11 vCPU-hours."]}}